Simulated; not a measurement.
{"formula": "ReMnIr6", "space_group": "P4/mmm", "property": "Mössbauer parameters", "of": {"nucleus": "193Ir"}, "method": {"name": "r²SCAN", "program": "dft", "known_error": "These runs use the DFT code's usual PAW data, as the ground state did."}, "notes": ["The hyperfine field rests on the calculated magnetic order, leaves out its orbital and dipolar parts, which can be as large, and isn't given as a value. It has hardly been tested at this nucleus, and may be several times off.", "Spin–orbit coupling is left out, which can move the gradients at and beside Re and Ir. In our tests it moved some heavy elements' by next to nothing, and Bi's in Bi₂Se₃ by over half.", "The gradients are those of the magnetic state, whose order, uneven filling of the orbitals or slight distortion can give a site a gradient or an asymmetry that the structure's symmetry forbids.", "The remaining notes are on the crystal's structure and ground state.", "r²SCAN can give a metal moments that are too large, or that the real one lacks, and can choose the wrong order."], "caution": "Some of these results are doubtful; see the notes after them.", "values": {"sites": {"Ir1": {"isomer_shift_mm_per_s": 0.52, "quadrupole_splitting_mm_per_s": -0.04, "contact_hyperfine_field_T": null}, "Ir2": {"isomer_shift_mm_per_s": 0.17, "quadrupole_splitting_mm_per_s": -0.84, "Vzz_1e21_V_per_m2": -5.47, "asymmetry": 0, "Vzz_axis": "along c", "contact_hyperfine_field_T": null}, "Ir3": {"isomer_shift_mm_per_s": 0.38, "quadrupole_splitting_mm_per_s": -0.51, "Vzz_1e21_V_per_m2": -3.31, "asymmetry": 0.14, "Vzz_axis": "at right angles to c", "contact_hyperfine_field_T": null}}, "mean_isomer_shift_mm_per_s": 0.37}, "structure": {"cell": {"a": 3.836, "c": 7.696}, "sites": [["Re", "1a", 0, 0, 0], ["Mn", "1b", 0, 0, 0.5], ["Ir", "1c", 0.5, 0.5, 0], ["Ir", "1d", 0.5, 0.5, 0.5], ["Ir", "4i", 0, 0.5, 0.2452]], "relaxed_in": "r²SCAN", "starting_structure": "a calculated one from the Alexandria database"}, "ground_state": {"method": "r²SCAN", "program": "dft", "energy_above_hull_meV_per_atom": 0, "magnetic_order": "antiferromagnetic"}, "notes_on_the_results": {"notes": ["The parameters are for atoms at rest. Velocities are for the γ ray of 73 keV. The splitting has the sign of eQVzz, for the ground level's tabulated quadrupole moment Q of +751 mb (Stone, IAEA, INDC(NDS)-0833, 2021). A site's number counts its element's sites in the structure's order.", "At Ir1, a coarser mesh of k-points changes the quadrupole splitting by 0.03 mm/s.", "So its gradient, in 10²¹ V/m², isn't given as a value: Vzz = −0.24 along c and η = 0.", "At Ir1 the calculation gives a contact hyperfine field of zero.", "At Ir2, a coarser mesh of k-points changes the quadrupole splitting by 0.07 mm/s.", "At Ir2 the calculation gives a contact hyperfine field of size 65.6 T.", "At Ir3, a coarser mesh of k-points changes the quadrupole splitting by 0.07 mm/s.", "At Ir3 the calculation gives a contact hyperfine field of size 33.3 T.", "By Löwdin's projections in the DFT code, Ir1's d orbitals hold 7.85 electrons, and dxy + dx²−y² − (dxz + dyz)/2 − dz² is −0.03, with z along the axis of Vzz; Ir2's d orbitals hold 7.95 electrons, and dxy + dx²−y² − (dxz + dyz)/2 − dz² is +0.07, with z along the axis of Vzz; Ir3's d orbitals hold 7.90 electrons, and dxy + dx²−y² − (dxz + dyz)/2 − dz² is +0.02, with z along the axis of Vzz. These counts move charge from anions to cations, so they compare only between sites with like neighbours, and to about 0.03 electron. A positive imbalance makes Vzz more positive, but uneven p orbitals, which aren't counted, often outweigh it.", "The isomer shift is against Ir metal, from the density at the nucleus by a straight line that is fitted to the measured shifts of 7 sites. So few sites make the known error itself unsure, and five of them are complex ions, which we calculated in salts of our own choice."]}, "run_times": {"this_property": ["r²SCAN single point with electric field gradients (16 atoms, 864 k-points, spin-polarised): 84 s on 16 vCPUs (Intel Xeon).", "r²SCAN single point with electric field gradients on a coarser k-mesh as a check (16 atoms, 392 k-points, spin-polarised): 2.1 min on 4 vCPUs (Intel Xeon).", "r²SCAN single point (16 atoms, 392 k-points, spin-polarised): 59 s on 16 vCPUs (Intel Xeon).", "Together these used 47 vCPU-minutes."]}}